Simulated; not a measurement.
{"formula": "Fe2TeO6", "space_group": "P4_2/mnm", "property": "magnetic ground state among collinear orders", "method": {"name": "r²SCAN+U (U = 2.5 eV on Fe)", "program": "dft", "known_error": "On oxides and halides with a U in our tests, it told rightly whether a magnet has a net moment or is an antiferromagnet in 158 of 184, missed measured ordered moments by 0.3 μB on average, and gave an order to 10 of 11 that really have none."}, "notes": ["The moments are spins alone, and a site's is that within a sphere whose radius is about 0.4 of its atom's shortest bond.", "The values with spin–orbit coupling rest on a further run, with no atom moved and the spins started along c. All the others leave it out.", "In our tests on oxides, the gap in r²SCAN with a U missed measured ones by 0.5 eV on average, and was about as often too wide as too narrow."], "caution": "Some of these results are doubtful; see the notes after them.", "values": {"magnetic_order": "antiferromagnetic", "kind_of_order_is_decided_in_this_method": true, "net_moment_μB_per_formula_unit": 0.0, "site_moments_μB": {"Fe": [4.02, -4.02]}, "with_spin_orbit": {"sizes_of_spin_moments_μB": {"Fe": 4.02}}, "without_it_on_the_same_k_points": {"sizes_of_spin_moments_μB": {"Fe": 4.02}}, "list_of_orders": [{"order": "the ground state's order (spins opposed in all of the Fe–Fe pairs at 3.00 Å, all at 3.63 Å and all at 6.13 Å)", "energy_meV_per_magnetic_atom": -82}, {"order": "spins opposed in none of the Fe–Fe pairs at 3.00 Å, all at 3.63 Å and none at 6.13 Å", "energy_meV_per_magnetic_atom": -70}, {"order": "spins opposed in all of the Fe–Fe pairs at 3.00 Å, half at 3.63 Å and all at 6.13 Å", "energy_meV_per_magnetic_atom": -58}, {"order": "spins opposed in all of the Fe–Fe pairs at 3.00 Å, half at 3.63 Å and none at 6.13 Å", "energy_meV_per_magnetic_atom": -56}, {"order": "parallel spins", "energy_meV_per_magnetic_atom": 0}]}, "structure": {"cell": {"a": 4.618, "c": 9.125}, "sites": [["Fe", "4e", 0, 0, 0.3348], ["Te", "2a", 0, 0, 0], ["O", "4f", 0.2961, 0.2961, 0], ["O", "8j", 0.3077, 0.3077, 0.3396]], "relaxed_in": "r²SCAN+U (U = 2.5 eV on Fe)", "starting_structure": "a measured one from the Crystallography Open Database"}, "measured": ["The measured magnetic order is antiferromagnetic, with k = (0, 0, 0), at 3 K, by neutron diffraction, on a polycrystal (Pal et al., arXiv:2011.08017, 2020).", "The measured ordered moment of its Fe atoms is about 4.35 μB, at 3 K, by neutron diffraction, on a polycrystal (Pal et al., arXiv:2011.08017, 2020).", "A real order can be non-collinear, or repeat over a longer distance than any of the few arrangements that are calculated.", "An ordered moment that is measured by neutrons includes the orbital part, and in an antiferromagnet is lowered by zero-point fluctuations of the spins, while a calculated one is the spin within a sphere."], "ground_state": {"method": "r²SCAN+U", "program": "dft", "energy_above_hull_meV_per_atom": 0}, "notes_on_the_results": {"notes": ["By their coarse meshes of k-points, the list's energies can be several meV off.", "Spins are opposed in all of the Fe–Fe pairs at 3.01 Å and in all at 3.61 Å. The spins form alternating (001) layers, 1.6 to 3.0 Å apart.", "This is the lowest state found from 14 collinear starts. The list's distances and energies, per Fe, are from rougher runs with fewer k-points, on the structure relaxed from parallel spins. With the two compared states relaxed and with the full k-points, this state lies 85 meV per Fe below parallel spins. The list leaves out further states, from −54 up."]}}